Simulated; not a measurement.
{"series": "on several surfaces: first Ta(NMe₂)₅ binds at X–H and loses NMe₂ as HNMe₂; and in this step the radical H takes a hydrogen from the grafted group's NMe₂", "what_changes": "the surface", "about": "These values are gathered from the members' own records, and the series may have further members that aren't given here. A pair of members is compared in the methods that have both. The methods disagree on it if two put it in opposite orders, each by more than any stated margin, and it's otherwise too close to tell if one is within that margin. Signs are counted likewise. A percentage is null where the mean size is within the margin. Agreement between methods doesn't show that they're right.", "quantities": [{"quantity": "the barrier from the lowest earlier minimum on the surface to the saddle, in eV", "methods_and_checks": ["Plane-wave PAW DFT on slabs in the DFT code, with no zero-point terms. A learned potential proposed the structures, r²SCAN+rVV10 converged them, and any other method is a single point on those. This sort of step hasn't been checked against measurements. Where 17 of our saddles' energies from the gas were set against experiments, mostly for small molecules on silicon and metals, r²SCAN+rVV10 was off by 0.38 eV on average (70% of their mean size), and too low in 16. On the same structures the error was 0.30 eV (55%) in rev-vdW-DF2, 0.28 eV (51%) in RPBE. RPBE has no dispersion term, so can put a state that dispersion binds, as it does a large adsorbed molecule, far too high. The methods' agreement is therefore also counted without it."], "members": [{"member": "α-cristobalite SiO₂(101) with 4.9 single silanols per nm²", "note": "Its radical was aimed by rule, with no wider search.", "r²SCAN+rVV10": 0.01, "HSE06-D3(BJ)": 0.03, "rev-vdW-DF2": -0.03, "RPBE": -0.03, "ωB97M-V": 0.07}, {"member": "θ-TaN(0001), with a full layer of NH in the places of the next N", "note": "Its own record lists a doubt. Its radical was aimed by rule, with no wider search.", "r²SCAN+rVV10": 0.01, "rev-vdW-DF2": -0.02, "RPBE": -0.04}], "agreement": {"margin": 0.03, "all methods but RPBE": {"on_each_member's_sign": {"agree": 0, "disagree": 0, "too_close_to_tell": 2}, "on_each_pair's_order": {"agree": 0, "disagree": 0, "too_close_to_tell": 1}}, "all methods": {"on_each_member's_sign": {"agree": 0, "disagree": 0, "too_close_to_tell": 2}, "on_each_pair's_order": {"agree": 0, "disagree": 0, "too_close_to_tell": 1}}, "rev-vdW-DF2 against r²SCAN+rVV10": {"on_each_member's_sign": {"agree": 0, "disagree": 0, "too_close_to_tell": 2}, "on_each_pair's_order": {"agree": 0, "disagree": 0, "too_close_to_tell": 1}, "mean_difference": -0.035, "mean_absolute_difference_as_percent_of_the_mean_size": null, "mean_absolute_difference_in_changes_between_members_as_percent_of_their_mean_size": null}, "RPBE against r²SCAN+rVV10": {"on_each_member's_sign": {"agree": 0, "disagree": 0, "too_close_to_tell": 2}, "on_each_pair's_order": {"agree": 0, "disagree": 0, "too_close_to_tell": 1}, "mean_difference": -0.045, "mean_absolute_difference_as_percent_of_the_mean_size": null, "mean_absolute_difference_in_changes_between_members_as_percent_of_their_mean_size": null}}}, {"quantity": "the largest rise on the whole way from the reactants to the products, any desorption included, in eV", "methods_and_checks": ["Plane-wave PAW DFT on slabs in the DFT code, with no zero-point terms. A learned potential proposed the structures, r²SCAN+rVV10 converged them, and any other method is a single point on those. This sort of step hasn't been checked against measurements. Where 17 of our saddles' energies from the gas were set against experiments, mostly for small molecules on silicon and metals, r²SCAN+rVV10 was off by 0.38 eV on average (70% of their mean size), and too low in 16. On the same structures the error was 0.30 eV (55%) in rev-vdW-DF2, 0.28 eV (51%) in RPBE. RPBE has no dispersion term, so can put a state that dispersion binds, as it does a large adsorbed molecule, far too high. The methods' agreement is therefore also counted without it."], "members": [{"member": "α-cristobalite SiO₂(101) with 4.9 single silanols per nm²", "note": "Its radical was aimed by rule, with no wider search.", "r²SCAN+rVV10": 0.03, "HSE06-D3(BJ)": 0.09, "rev-vdW-DF2": 0.03, "RPBE": 0.05, "ωB97M-V": 0.24}, {"member": "θ-TaN(0001), with a full layer of NH in the places of the next N", "note": "Its own record lists a doubt. Its radical was aimed by rule, with no wider search. The program warned of one of its states in rev-vdW-DF2 and RPBE.", "r²SCAN+rVV10": 0.06, "rev-vdW-DF2": 0.07, "RPBE": 0.05}], "agreement": {"margin": 0.03, "all methods but RPBE": {"on_each_member's_sign": {"agree": 1, "disagree": 0, "too_close_to_tell": 1}, "on_each_pair's_order": {"agree": 0, "disagree": 0, "too_close_to_tell": 1}}, "all methods": {"on_each_member's_sign": {"agree": 1, "disagree": 0, "too_close_to_tell": 1}, "on_each_pair's_order": {"agree": 0, "disagree": 0, "too_close_to_tell": 1}}, "rev-vdW-DF2 against r²SCAN+rVV10": {"on_each_member's_sign": {"agree": 1, "disagree": 0, "too_close_to_tell": 1}, "on_each_pair's_order": {"agree": 0, "disagree": 0, "too_close_to_tell": 1}, "mean_difference": 0.005, "mean_absolute_difference_as_percent_of_the_mean_size": 11.1, "mean_absolute_difference_in_changes_between_members_as_percent_of_their_mean_size": null}, "RPBE against r²SCAN+rVV10": {"on_each_member's_sign": {"agree": 1, "disagree": 0, "too_close_to_tell": 1}, "on_each_pair's_order": {"agree": 0, "disagree": 0, "too_close_to_tell": 1}, "mean_difference": 0.005, "mean_absolute_difference_as_percent_of_the_mean_size": 33.3, "mean_absolute_difference_in_changes_between_members_as_percent_of_their_mean_size": null}}}, {"quantity": "the saddle's energy from the gas, in eV", "methods_and_checks": ["Plane-wave PAW DFT on slabs in the DFT code, with no zero-point terms. A learned potential proposed the structures, r²SCAN+rVV10 converged them, and any other method is a single point on those. This sort of step hasn't been checked against measurements. Where 17 of our saddles' energies from the gas were set against experiments, mostly for small molecules on silicon and metals, r²SCAN+rVV10 was off by 0.38 eV on average (70% of their mean size), and too low in 16. On the same structures the error was 0.30 eV (55%) in rev-vdW-DF2, 0.28 eV (51%) in RPBE. RPBE has no dispersion term, so can put a state that dispersion binds, as it does a large adsorbed molecule, far too high. The methods' agreement is therefore also counted without it."], "members": [{"member": "α-cristobalite SiO₂(101) with 4.9 single silanols per nm²", "note": "Its radical was aimed by rule, with no wider search.", "r²SCAN+rVV10": -0.08, "HSE06-D3(BJ)": 0.09, "rev-vdW-DF2": -0.15, "RPBE": 0.02, "ωB97M-V": 0.24}, {"member": "θ-TaN(0001), with a full layer of NH in the places of the next N", "note": "Its own record lists a doubt. Its radical was aimed by rule, with no wider search.", "r²SCAN+rVV10": -0.12, "rev-vdW-DF2": -0.21, "RPBE": 0.01}], "agreement": {"margin": 0.03, "all methods but RPBE": {"on_each_member's_sign": {"agree": 1, "disagree": 1}, "on_each_pair's_order": {"agree": 1, "disagree": 0}}, "all methods": {"on_each_member's_sign": {"agree": 0, "disagree": 1, "too_close_to_tell": 1}, "on_each_pair's_order": {"agree": 0, "disagree": 0, "too_close_to_tell": 1}}, "rev-vdW-DF2 against r²SCAN+rVV10": {"on_each_member's_sign": {"agree": 2, "disagree": 0}, "on_each_pair's_order": {"agree": 1, "disagree": 0}, "mean_difference": -0.08, "mean_absolute_difference_as_percent_of_the_mean_size": 80.0, "mean_absolute_difference_in_changes_between_members_as_percent_of_their_mean_size": 50.0}, "RPBE against r²SCAN+rVV10": {"on_each_member's_sign": {"agree": 0, "disagree": 0, "too_close_to_tell": 2}, "on_each_pair's_order": {"agree": 0, "disagree": 0, "too_close_to_tell": 1}, "mean_difference": 0.115, "mean_absolute_difference_as_percent_of_the_mean_size": 115.0, "mean_absolute_difference_in_changes_between_members_as_percent_of_their_mean_size": 75.0}}}, {"quantity": "the adsorption energy, in eV", "methods_and_checks": ["Plane-wave PAW DFT on slabs in the DFT code, with no zero-point terms. A learned potential proposed the structures, r²SCAN+rVV10 converged them, and any other method is a single point on those. This sort of step hasn't been checked against measurements. Where 17 of our saddles' energies from the gas were set against experiments, mostly for small molecules on silicon and metals, r²SCAN+rVV10 was off by 0.38 eV on average (70% of their mean size), and too low in 16. On the same structures the error was 0.30 eV (55%) in rev-vdW-DF2, 0.28 eV (51%) in RPBE. RPBE has no dispersion term, so can put a state that dispersion binds, as it does a large adsorbed molecule, far too high. The methods' agreement is therefore also counted without it."], "members": [{"member": "α-cristobalite SiO₂(101) with 4.9 single silanols per nm²", "note": "Its radical was aimed by rule, with no wider search.", "r²SCAN+rVV10": -0.08, "HSE06-D3(BJ)": 0.06, "rev-vdW-DF2": -0.12, "RPBE": 0.05, "ωB97M-V": 0.17}, {"member": "θ-TaN(0001), with a full layer of NH in the places of the next N", "note": "Its own record lists a doubt. Its radical was aimed by rule, with no wider search.", "r²SCAN+rVV10": -0.13, "rev-vdW-DF2": -0.19, "RPBE": 0.05}], "agreement": {"margin": 0.03, "all methods but RPBE": {"on_each_member's_sign": {"agree": 1, "disagree": 1}, "on_each_pair's_order": {"agree": 1, "disagree": 0}}, "all methods": {"on_each_member's_sign": {"agree": 0, "disagree": 2}, "on_each_pair's_order": {"agree": 0, "disagree": 0, "too_close_to_tell": 1}}, "rev-vdW-DF2 against r²SCAN+rVV10": {"on_each_member's_sign": {"agree": 2, "disagree": 0}, "on_each_pair's_order": {"agree": 1, "disagree": 0}, "mean_difference": -0.05, "mean_absolute_difference_as_percent_of_the_mean_size": 47.6, "mean_absolute_difference_in_changes_between_members_as_percent_of_their_mean_size": 40.0}, "RPBE against r²SCAN+rVV10": {"on_each_member's_sign": {"agree": 0, "disagree": 2}, "on_each_pair's_order": {"agree": 0, "disagree": 0, "too_close_to_tell": 1}, "mean_difference": 0.155, "mean_absolute_difference_as_percent_of_the_mean_size": 147.6, "mean_absolute_difference_in_changes_between_members_as_percent_of_their_mean_size": 100.0}}}, {"quantity": "the reaction energy, in eV", "methods_and_checks": ["Plane-wave PAW DFT on slabs in the DFT code, with no zero-point terms. A learned potential proposed the structures, r²SCAN+rVV10 converged them, and any other method is a single point on those. This sort of step hasn't been checked against measurements. Where 17 of our saddles' energies from the gas were set against experiments, mostly for small molecules on silicon and metals, r²SCAN+rVV10 was off by 0.38 eV on average (70% of their mean size), and too low in 16. On the same structures the error was 0.30 eV (55%) in rev-vdW-DF2, 0.28 eV (51%) in RPBE. RPBE has no dispersion term, so can put a state that dispersion binds, as it does a large adsorbed molecule, far too high. The methods' agreement is therefore also counted without it."], "members": [{"member": "α-cristobalite SiO₂(101) with 4.9 single silanols per nm²", "note": "Its radical was aimed by rule, with no wider search.", "r²SCAN+rVV10": -0.81, "HSE06-D3(BJ)": -0.64, "rev-vdW-DF2": -0.96, "RPBE": -0.94, "ωB97M-V": -0.63}, {"member": "θ-TaN(0001), with a full layer of NH in the places of the next N", "note": "Its own record lists a doubt. Its radical was aimed by rule, with no wider search. The program warned of one of its states in rev-vdW-DF2 and RPBE.", "r²SCAN+rVV10": -0.84, "rev-vdW-DF2": -1.07, "RPBE": -1.03}], "agreement": {"margin": 0.03, "all methods but RPBE": {"on_each_member's_sign": {"agree": 2, "disagree": 0}, "on_each_pair's_order": {"agree": 0, "disagree": 0, "too_close_to_tell": 1}}, "all methods": {"on_each_member's_sign": {"agree": 2, "disagree": 0}, "on_each_pair's_order": {"agree": 0, "disagree": 0, "too_close_to_tell": 1}}, "rev-vdW-DF2 against r²SCAN+rVV10": {"on_each_member's_sign": {"agree": 2, "disagree": 0}, "on_each_pair's_order": {"agree": 0, "disagree": 0, "too_close_to_tell": 1}, "mean_difference": -0.19, "mean_absolute_difference_as_percent_of_the_mean_size": 23.0, "mean_absolute_difference_in_changes_between_members_as_percent_of_their_mean_size": null}, "RPBE against r²SCAN+rVV10": {"on_each_member's_sign": {"agree": 2, "disagree": 0}, "on_each_pair's_order": {"agree": 0, "disagree": 0, "too_close_to_tell": 1}, "mean_difference": -0.16, "mean_absolute_difference_as_percent_of_the_mean_size": 19.4, "mean_absolute_difference_in_changes_between_members_as_percent_of_their_mean_size": null}}}]}